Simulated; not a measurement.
{"formula": "Cu2PtSi", "space_group": "Immm", "property": "optical response and colour of a metal", "method": {"name": "r²SCAN", "program": "dft", "known_error": "In our tests on 21 metals, its reflectance near 633 nm missed the measured one by 4 percentage points in the median, but by 19 to 28 in copper, TiN and AuAl₂, and in an earlier test by 38 in VN."}, "notes": ["The spectrum is that of independent particles, without local fields or spin–orbit coupling. The free electrons' damping isn't calculated, but taken as 0.1 eV. The transitions between bands are smeared by 0.1 eV, and their lifetimes, which would smooth peaks and dips, are left out.", "A reflectance is a flat surface's at normal incidence, and the colour is that of its mirror reflection in daylight. They and ε are means over polarisations. The film is free-standing and has that mean ε, and the sunlight is AM1.5G. The sphere is far smaller than the wavelength, and a value for a range is a mean over photon energy.", "r²SCAN puts the filled d bands of Cu too high, so any transitions from them begin too low, in a true metal by some tenths of an eV.", "The lowest plasmon is taken as the first energy at which ε₁ rises through zero with an ε₂ under 2, or under 5 if that zero is sharp. The strongest peak of energy loss can lie far higher. Over 8 eV ε₁ often grazes zero, so the plasmon can be many eV wide, and another zero could have counted. Its energy hasn't been tested against measurement."], "values": {"unscreened_plasma_energy_of_free_electrons_eV": 6.89, "least_unscreened_plasma_energy_over_polarisations_eV": 4.91, "polarisation_of_plasmon_and_onset": "along a", "lowest_plasmon_eV": 18.54, "interband_onset_eV": null, "reflectance_percent": {"450 nm": 55, "550 nm": 57, "633 nm": 59, "650 nm": 59}, "permittivity_at_633_nm": {"ε1": -4.0, "ε2": 18}, "interband_ε2": {"0.5 eV": 39, "0.75 eV": 21, "1 eV": 14, "1.25 eV": 14, "1.5 eV": 16, "2 eV": 18, "3 eV": 11, "5 eV": 8.0}, "plasmonic_quality_−ε1/ε2_at_633_nm": 0.22, "colour_CIELAB": {"L*": 80, "a*": 1, "b*": 2, "C*": 2}, "sunlight_absorbed_by_an_opaque_piece_percent": 35, "daylight_through_a_10_nm_film_percent": 25, "width_of_hyperbolic_range_eV": 0.0, "absorption_of_a_small_sphere_in_water_um2_per_um3": {"400 to 700 nm": 18, "700 to 1350 nm": 5.3}, "mean_interband_ε2_from_800_to_2500_nm": 19}, "structure": {"cell": {"a": 3.38, "b": 3.727, "c": 8.046}, "sites": [["Cu", "4i", 0, 0, 0.2605], ["Pt", "2b", 0, 0.5, 0.5], ["Si", "2d", 0.5, 0, 0.5]], "relaxed_in": "r²SCAN", "starting_structure": "a calculated one from the Alexandria database"}, "ground_state": {"method": "r²SCAN", "program": "dft", "energy_above_hull_meV_per_atom": 80, "magnetic_order": "none"}, "notes_on_the_results": {"notes": ["The free electrons' plasma energy is 6.89 eV (7.8 along a, 7.6 along b and 4.9 along c). The plasmon is given for light polarised along a, where the crystal conducts best. That polarisation's ε₁ first rises through zero at 4.41 eV, but with an ε₂ of 6.4 that is too damped to count as a plasmon. The lowest zero that is sharp, or has little loss, is the plasmon at 18.54 eV.", "Up to 8 eV, the mean ε₂ of the transitions between bands has local peaks of 18 at 1.8 eV and 8.2 at 5.7 eV. For light polarised along a, the ε₂ of the transitions between bands is already over 1 at 0.3 eV, the lowest energy that is looked at, so no onset is given. A clear window, in which it stays under 1 just above the plasmon, is looked for only where the plasmon lies under 5 eV.", "At 633 nm, by axis, ε is −7.7 + 16i along a, −8.2 + 17i along b and 3.8 + 23i along c. Depending on the polarisation, it reflects 61% along a, 62% along b and 53% along c, a contrast of 9 points.", "The absorption of a small sphere of it in water has no strong, clear peak between 0.5 and 5 eV, but rises to 48 μm² per μm³ by 5 eV. The sphere's plasmon needs ε₁ near −3.5 and a small ε₂.", "From 5.89 eV to 8 eV, the highest that is looked at, ε₁ is negative for one polarisation and positive for another, and that is the widest of several such stretches. But to count as hyperbolic it has to be larger in size than ε₂ in both, and no such range is 0.05 eV wide. Within that stretch it comes nearest at 7.28 eV, where ε is −0.86 + 5.9i along a, −1.1 + 5.8i along b and 0.60 + 5.7i along c."]}, "run_times": {"this_property": ["r²SCAN single point with independent-particle optics (4 atoms, 1,176 k-points, 53 bands, k·p interpolation between the k-points): 84 s on 4 vCPUs (AMD EPYC)."]}}